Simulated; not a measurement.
{"formula": "BaGeTeO6", "space_group": "P312", "property": "spin–orbit splittings at the band edges", "method": {"name": "r²SCAN with spin–orbit coupling", "program": "dft", "known_error": "In our tests on 11 semiconductors with no atom heavier than tellurium, r²SCAN's split-off energies were typically 5% under the measured ones (in Carrier and Wei, arXiv:cond-mat/0403409), while its gaps are usually too narrow, and its spin splittings have had only one test against measurement (Sakano et al., arXiv:1205.3005)."}, "notes": ["The bands, and so the gap, were made self-consistent with spin–orbit coupling, with no atom moved.", "Coordinates of k are in the reciprocal axes of the conventional cell.", "The remaining notes are on the crystal's structure and ground state.", "The gap in r²SCAN is typically 20 to 30% too narrow, by our tests."], "structure": {"cell": {"a": 5.11, "c": 5.848}, "sites": [["Ba", "1a", 0, 0, 0], ["Ge", "1d", "1/3", "2/3", 0.5], ["Te", "1f", "2/3", "1/3", 0.5], ["O", "6l", 0.0039, 0.3885, 0.6856]], "relaxed_in": "r²SCAN", "starting_structure": "a calculated one, made by putting other elements into a structure from the Materials Project or the Crystallography Open Database and relaxing it with the learned potential PET-OMat"}, "values": {"r²SCAN_gap_without_the_coupling_eV": 3.93, "r²SCAN_gap_with_the_coupling_eV": 3.92, "valence_top_at": "near k = (0.16, 0.14, 0.08)", "conduction_bottom_at": "Γ", "valence_spin_splitting_meV": 25, "conduction_spin_splitting_meV": 0, "conduction_spin_splitting_coefficient_α_eV_Å": "under 0.05"}, "ground_state": {"method": "r²SCAN", "program": "dft", "energy_above_hull_meV_per_atom": 0, "magnetic_order": "none"}, "notes_on_the_results": {"notes": ["Without the coupling, neither edge is a threefold level that lies clear of the other bands, so no split-off energy is given.", "Spins at the valence edge: the band's two branches lie 25 meV apart. The edge is a valley away from the k-points at which time reversal makes them meet, so it has no linear coefficient.", "Spins at the conduction edge: the band's two branches lie within 1 meV of each other. Near Γ they have no splitting that is linear in k, or one with a coefficient under 0.05 eV Å."]}, "run_times": {"this_property": ["r²SCAN+SOC single point with band energies (9 atoms, 81 k-points, with a search for the band edges over many further k-points): 16 s on 16 vCPUs (AMD EPYC)."]}}